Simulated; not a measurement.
{"subject": "A step of wet etching: the Y–O bond of YF₂(H₂O)–OY(OH)₂(H₂O), attacked in water by H₂O₂, keeping its O–O bond, with 3 further water molecules", "context": "The cluster is a free molecule that stands for one site of Y₂O₃, with no lattice to hold it. A metal starts with at most four neighbours here, fewer than it has in many solids, and so may react far more easily than its film. Its levels include its uptake of water, which is taken to be fast, so they aren't like for like with a nonmetal's. It can take up only the case's own few waters, which it shares with any second metal, so it may still have too few. The etchant is met in peroxide baths. Clusters and etchants are crossed systematically, so this needn't be a workable etch, and one step's rate isn't a film's etch rate.", "cluster_smiles": "[OH][Y]([OH])(<-[OH2])[O:2][Y:1](<-[OH2])([F])[F]", "etchant_smiles": "[OH:3]O", "numbered_atoms": "1 is the centre, 2 leaves it, and 3 or an atom like it attacks. Protons on N, O, S and halogens are free to move, so the names are of the starting forms.", "total_charge": 0, "method": {"search": "A learned potential (OrbMol-v2), with a correction for the solvent that we fitted to DFT, searched at random for the complexes, intermediates and saddles, with protons passing directly or by way of the other molecules. It kept only paths on which the named etchant breaks the named bond, though a water may bind the centre too, and which leave the cluster's other bonds whole. So an attack by another of the molecules, on another bond or on a capping group may be faster. It also left out structures with a further bridge to a metal, which can be much lower. Most of that search ran on a quicker network that we taught to copy the potential, which then refined the lowest. A second search tried more of the waters on each metal, and other ways of sharing them and their protons, at the minima and saddles of the likelier paths, and a third did so again at those that then seemed to decide the barrier. DFT converged those that seemed clearly lower, and ωB97M-V chose among them. B3LYP-D4 binds each of a metal's ligands about 10 kJ/mol more weakly than ωB97M-V. That, and its liking for H₃O⁺, were then allowed for in choosing those forms, the paths and the side wells. All structures are closed shells, so no path by way of radicals, or of the solid's own electrons and holes, was searched.", "structures_and_vibrations": "B3LYP-D4 in PySCF, in a C-PCM continuum of water with SMD's radii (but at least 2 Å for metals), then converged the lowest candidates, followed each saddle downhill to both its ends by relaxations in short steps, and gave the vibrations, by differences of its forces. Its basis is def2-SVP on H to F, and def2-TZVP on heavier atoms without the main groups' f functions, with diffuse functions on N, chalcogens and halogens. Every structure, vibration and energy here is from DFT or beyond. ", "energies": "Final energies are single points by PySCF, in the def2-TZVPD basis with density fitting, in SMD's continuum of water at 25 °C, with SMD18's radii for Br and I and at least 2 Å for each metal. Elements past Kr have def2's scalar-relativistic core potentials, and there is no other relativity, no spin–orbit coupling and no counterpoise correction. The second continuum is C-PCM, with 1.2 times the van der Waals radii (1.32 Å for H, and at least 2.4 Å for metals) and no surface tensions. The values in a vacuum are on the same structures. There most ions with two or more negative charges don't bind their last electrons, which only the basis holds in. CCSD(T) is a composite estimate of its basis limit in a vacuum, with ωB97M-V's solvation energy added: Hartree–Fock in quadruple zeta, MP2's correlation extrapolated from triple and quadruple zeta (both by PySCF), and Psi4's DLPNO-CCSD(T) less its local MP2 in triple zeta, with its normal cut-offs, but for a tight one on pairs and looser ones on triples. The bases are jun-cc-pV(n+d)Z for H, B to F and Al to Cl, cc-pwCVnZ for the d block, and aug-cc-pwCVnZ less its highest diffuse shell for the heavier p block, with core potentials from Cu on. The d block's outer cores and the heavier p block's d shells are correlated, and other cores are frozen. On 14 small reactions of ours, the local approximation was 0.014 eV (0.6% of their mean size) from canonical CCSD(T) on average, and at most 0.04 eV (3%), and bound every complex a little too weakly.", "charges_and_bond_orders": "Charges, Wiberg's bond orders (both in intrinsic atomic orbitals) and frontier levels are ωB97M-V's in SMD. Atoms are numbered by their lines in that point's own structure, and angles are in degrees.", "free_energies": "A free energy adds to each method's energy the zero-point and thermal terms of a rigid rotor and harmonic oscillator, with Grimme's free-rotor entropy for soft modes, at 1 mol/L. Each state is the lowest arrangement that was found for it, with no symmetry number or entropy of conformers, so values are for one bond. Changes of conformer and of hydrogen bonds, the moves of protons away from an intermediate's centre or within the reactants' and products' complexes, and a metal's uptake of water are all taken to be fast.", "barriers_and_rates": "The barrier is the largest rise in free energy along the path, from the separate reactants, their complex, or any intermediate that is reached before that rise's top. B3LYP-D4, with estimated thermal terms, judges which minima off the path are so reached. But where such a minimum seemed deep enough to raise the barrier, and its way in lay within about 30 kJ/mol of that top, ωB97M-V at 25 °C settles it for all methods. Every method's barrier is along the path that is lowest by ωB97M-V, which needn't be its own lowest. Rates are Eyring's, with no tunnelling or recrossing. The continuum is that of pure water at 25 °C at every temperature, which is a rough stand-in for a hot or concentrated bath, and its own entropy is counted in the energy. Bringing molecules together costs a gas's entropy here, so a barrier from the separate reactants probably grows too fast with temperature, by roughly 15 kJ/mol in 100 K, and these rates give no reliable activation energy."}, "known_errors": "These calculations missed their check against measurements, in every method. On 31 measured rates of molecules in water, ωB97M-V's barriers are 13 kJ/mol (17%) off on average, which is over a hundredfold in rate. It orders 49 of 53 clearly different pairs of molecules' rates rightly, but its differences are about as far off as the measured ones are large. Against 19 etch rates of Si, Ge and their compounds, each taken as one site's barrier, it's 27 kJ/mol (30%) off, and orders only 16 of 21 clear pairs rightly, so it doesn't predict selectivities. Its 22 activation energies are 30 kJ/mol (51%) too low on average. No molecule tested an oxidation, fluoride's attack on Si, or any bond of Si or Ge but Si–O, and nothing tested HfO₂, ZrO₂, a low-k film or any III–V compound but AlN. For metals, ωB97M-V's barriers are 15 kJ/mol (29%) too low on average for eight exchanges on dissolved Al and Ga. Against nine etch rates of metals' oxides they are 44 (54%) too low, and order only 8 of 14 clear pairs rightly. In our own tests, three new searches in place of the one, with an earlier and less thorough way of following them up, moved 102 barriers by 4 kJ/mol (6%) on average, 13 of them by over 10, and by at most 26. Converging and vibrating the structures again in a triple-zeta basis on every atom moved 21 smaller cases' barriers by 1.2 kJ/mol (1.4%) on average, and by at most 4. The forces leave out the grid's response. Adding it, on a finer grid, moved 34 structures' free energies by 0.3 kJ/mol on average (0.4% of a typical barrier), and by at most 3.", "separate_reactants": {"about": "The zero of every level is the cluster alone at 1 mol/L, and the etchant together with its waters at 1 mol/L, each in the continuum. The cluster's form has OH(Y) and OH(Y)(Y) in place of the named form's O(Y)(Y) and OH₂(Y), since none was found that is clearly lower by ωB97M-V. Its metal has taken up no more water there, so the other levels include any that it then binds.", "cluster": {"centre": "Y6", "centre's_charge": 1.68, "centre's_neighbours": [{"atoms": "Y6–O5", "group": "OH(Y), which leaves", "length_ang": 2.232, "bond_order": 0.49, "charge": -0.84, "hydrogen_bonds_accepted": 0}, {"atoms": "Y6–O7", "group": "OH", "length_ang": 2.183, "bond_order": 0.58, "charge": -0.89, "hydrogen_bonds_accepted": 1, "angle_from_the_leaving_atom": 100}, {"atoms": "Y6–F8", "group": "F", "length_ang": 2.096, "bond_order": 0.62, "charge": -0.65, "hydrogen_bonds_accepted": 0, "angle_from_the_leaving_atom": 113}, {"atoms": "Y6–F9", "group": "F", "length_ang": 2.098, "bond_order": 0.61, "charge": -0.65, "hydrogen_bonds_accepted": 0, "angle_from_the_leaving_atom": 111}], "highest_filled_eV": -10.547, "lowest_empty_eV": 0.451}, "etchant_with_its_waters": {"molecules": "H₂O₂ + 3 H₂O", "highest_filled_eV": -10.452}}, "mechanism": "binding first: the metal takes a new group, beside its waters or in place of one, and the bond breaks afterwards", "lowest_path_found": [{"point": "the reactants' complex", "molecules": "Y₂H₁₃O₈F₂⁺ + HO₂⁻", "free_energy_at_25_C_kJ_per_mol": {"ωB97M-V": -79.7, "PBE0-D3(BJ)": -68.9, "r²SCAN-D4": -89.3, "LC-ωPBE-D3(BJ)": -74.3, "ωB97M-V in C-PCM": -115.8}, "energy_without_thermal_terms_by_ωB97M-V_kJ_per_mol": -144.4, "centre": "Y6", "centre's_charge": 1.5, "centre's_neighbours": [{"atoms": "Y6–O5", "group": "OH(Y), which leaves", "length_ang": 2.261, "bond_order": 0.48, "charge": -0.83, "hydrogen_bonds_accepted": 0}, {"atoms": "Y6–O7", "group": "OH₂", "length_ang": 2.413, "bond_order": 0.29, "charge": -0.75, "hydrogen_bonds_accepted": 0, "angle_from_the_leaving_atom": 98}, {"atoms": "Y6–F8", "group": "F", "length_ang": 2.111, "bond_order": 0.62, "charge": -0.64, "hydrogen_bonds_accepted": 0, "angle_from_the_leaving_atom": 101}, {"atoms": "Y6–F9", "group": "F", "length_ang": 2.169, "bond_order": 0.49, "charge": -0.62, "hydrogen_bonds_accepted": 1, "angle_from_the_leaving_atom": 87}, {"atoms": "Y6–O12", "group": "OH₂", "length_ang": 2.339, "bond_order": 0.36, "charge": -0.77, "hydrogen_bonds_accepted": 0, "angle_from_the_leaving_atom": 83}, {"atoms": "Y6–O13", "group": "OH₂", "length_ang": 2.416, "bond_order": 0.3, "charge": -0.7, "hydrogen_bonds_accepted": 0, "angle_from_the_leaving_atom": 170}]}, {"point": "saddle 1", "what": "Between the two ends of its descents, Y6–O11 forms.", "unstable_mode_per_cm": "99i", "that_mode_mostly_changes": ["Y6–O11"], "free_energy_at_25_C_kJ_per_mol": {"ωB97M-V": -72.2, "PBE0-D3(BJ)": -52.4, "r²SCAN-D4": -74.9, "LC-ωPBE-D3(BJ)": -60.7, "ωB97M-V in C-PCM": -119.8}, "energy_without_thermal_terms_by_ωB97M-V_kJ_per_mol": -146.2, "centre": "Y6", "centre's_charge": 1.53, "centre's_neighbours": [{"atoms": "Y6–O5", "group": "OH(Y), which leaves", "length_ang": 2.261, "bond_order": 0.46, "charge": -0.84, "hydrogen_bonds_accepted": 0}, {"atoms": "Y6–O7", "group": "OH", "length_ang": 2.214, "bond_order": 0.51, "charge": -0.87, "hydrogen_bonds_accepted": 2, "angle_from_the_leaving_atom": 112}, {"atoms": "Y6–F8", "group": "F", "length_ang": 2.112, "bond_order": 0.62, "charge": -0.64, "hydrogen_bonds_accepted": 0, "angle_from_the_leaving_atom": 133}, {"atoms": "Y6–F9", "group": "F", "length_ang": 2.166, "bond_order": 0.51, "charge": -0.61, "hydrogen_bonds_accepted": 1, "angle_from_the_leaving_atom": 83}, {"atoms": "Y6–O11", "group": "OH(O)", "length_ang": 2.992, "bond_order": 0.1, "charge": -0.44, "hydrogen_bonds_accepted": 1, "angle_from_the_leaving_atom": 71}, {"atoms": "Y6–O12", "group": "OH₂", "length_ang": 2.434, "bond_order": 0.28, "charge": -0.72, "hydrogen_bonds_accepted": 0, "angle_from_the_leaving_atom": 84}]}, {"point": "intermediate 1", "what": "an intermediate with the bond whole, and a new group other than water on the metal", "molecules": "Y₂H₁₄O₁₀F₂", "free_energy_at_25_C_kJ_per_mol": {"ωB97M-V": -83.2, "PBE0-D3(BJ)": -58.6, "r²SCAN-D4": -87.1, "LC-ωPBE-D3(BJ)": -68.9, "ωB97M-V in C-PCM": -140.3}, "energy_without_thermal_terms_by_ωB97M-V_kJ_per_mol": -156.4, "centre": "Y6", "centre's_charge": 1.47, "centre's_neighbours": [{"atoms": "Y6–O5", "group": "OH(Y), which leaves", "length_ang": 2.268, "bond_order": 0.45, "charge": -0.85, "hydrogen_bonds_accepted": 0}, {"atoms": "Y6–O7", "group": "OH", "length_ang": 2.255, "bond_order": 0.49, "charge": -0.87, "hydrogen_bonds_accepted": 2, "angle_from_the_leaving_atom": 86}, {"atoms": "Y6–F8", "group": "F", "length_ang": 2.178, "bond_order": 0.48, "charge": -0.64, "hydrogen_bonds_accepted": 1, "angle_from_the_leaving_atom": 146}, {"atoms": "Y6–F9", "group": "F", "length_ang": 2.112, "bond_order": 0.62, "charge": -0.64, "hydrogen_bonds_accepted": 0, "angle_from_the_leaving_atom": 106}, {"atoms": "Y6–O10", "group": "OH(O)", "length_ang": 2.524, "bond_order": 0.23, "charge": -0.42, "hydrogen_bonds_accepted": 0, "angle_from_the_leaving_atom": 77}, {"atoms": "Y6–O13", "group": "OH₂", "length_ang": 2.443, "bond_order": 0.28, "charge": -0.7, "hydrogen_bonds_accepted": 0, "angle_from_the_leaving_atom": 94}]}, {"point": "saddle 2", "what": "Between the two ends of its descents, H19 moves from O11 to O3.", "unstable_mode_per_cm": "577i", "that_mode_mostly_changes": ["O3–H19", "O11–H19"], "free_energy_at_25_C_kJ_per_mol": {"ωB97M-V": -86.0, "PBE0-D3(BJ)": -65.8, "r²SCAN-D4": -93.8, "LC-ωPBE-D3(BJ)": -76.1, "ωB97M-V in C-PCM": -134.4}, "energy_without_thermal_terms_by_ωB97M-V_kJ_per_mol": -150.8, "note": "By ωB97M-V, with the thermal terms, it lies under a neighbouring minimum, and so is no barrier from that side.", "centre": "Y6", "centre's_charge": 1.47, "centre's_neighbours": [{"atoms": "Y6–O5", "group": "OH(Y), which leaves", "length_ang": 2.299, "bond_order": 0.41, "charge": -0.85, "hydrogen_bonds_accepted": 0}, {"atoms": "Y6–O7", "group": "OH", "length_ang": 2.262, "bond_order": 0.47, "charge": -0.86, "hydrogen_bonds_accepted": 2, "angle_from_the_leaving_atom": 109}, {"atoms": "Y6–F8", "group": "F", "length_ang": 2.128, "bond_order": 0.59, "charge": -0.65, "hydrogen_bonds_accepted": 0, "angle_from_the_leaving_atom": 150}, {"atoms": "Y6–F9", "group": "F", "length_ang": 2.173, "bond_order": 0.48, "charge": -0.63, "hydrogen_bonds_accepted": 1, "angle_from_the_leaving_atom": 84}, {"atoms": "Y6–O11", "group": "OH(O)", "length_ang": 2.411, "bond_order": 0.31, "charge": -0.47, "hydrogen_bonds_accepted": 0, "angle_from_the_leaving_atom": 76}, {"atoms": "Y6–O13", "group": "OH₂", "length_ang": 2.441, "bond_order": 0.29, "charge": -0.69, "hydrogen_bonds_accepted": 0, "angle_from_the_leaving_atom": 78}], "other_changing_bonds": [{"atoms": "O3–H19", "length_ang": 1.249, "bond_order": 0.39}, {"atoms": "O11–H19", "length_ang": 1.179, "bond_order": 0.45}]}, {"point": "intermediate 2", "what": "an intermediate with the bond whole, and a new group other than water on the metal", "molecules": "Y₂H₁₂O₉F₂ + H₂O", "free_energy_at_25_C_kJ_per_mol": {"ωB97M-V": -95.1, "PBE0-D3(BJ)": -74.5, "r²SCAN-D4": -99.3, "LC-ωPBE-D3(BJ)": -81.1, "ωB97M-V in C-PCM": -149.2}, "energy_without_thermal_terms_by_ωB97M-V_kJ_per_mol": -162.2, "note": "It's the same molecule as intermediate 6, but for its conformer and any protons away from the centre, with a side-on ligand's further bond counted otherwise. So no saddle need be crossed between them.", "centre": "Y6", "centre's_charge": 1.5, "centre's_neighbours": [{"atoms": "Y6–O5", "group": "OH(Y), which leaves", "length_ang": 2.246, "bond_order": 0.49, "charge": -0.83, "hydrogen_bonds_accepted": 0}, {"atoms": "Y6–O7", "group": "OH₂", "length_ang": 2.453, "bond_order": 0.28, "charge": -0.7, "hydrogen_bonds_accepted": 0, "angle_from_the_leaving_atom": 177}, {"atoms": "Y6–F8", "group": "F", "length_ang": 2.157, "bond_order": 0.5, "charge": -0.63, "hydrogen_bonds_accepted": 1, "angle_from_the_leaving_atom": 93}, {"atoms": "Y6–F9", "group": "F", "length_ang": 2.126, "bond_order": 0.59, "charge": -0.66, "hydrogen_bonds_accepted": 0, "angle_from_the_leaving_atom": 96}, {"atoms": "Y6–O10", "group": "OH(O)", "length_ang": 2.365, "bond_order": 0.28, "charge": -0.46, "hydrogen_bonds_accepted": 0, "angle_from_the_leaving_atom": 88}, {"atoms": "Y6–O11", "group": "O(O)", "length_ang": 2.271, "bond_order": 0.4, "charge": -0.57, "hydrogen_bonds_accepted": 1, "angle_from_the_leaving_atom": 99}], "imaginary_modes_counted_as_real_per_cm": ["22i"]}, {"point": "saddle 3", "what": "Between the two ends of its descents, Y6–O10 goes from 2.39 to 2.27 Å and H18 moves from O10 to O4.", "unstable_mode_per_cm": "676i", "that_mode_mostly_changes": ["O10–H18", "O4–H18"], "free_energy_at_25_C_kJ_per_mol": {"ωB97M-V": -99.3, "PBE0-D3(BJ)": -75.0, "r²SCAN-D4": -109.6, "LC-ωPBE-D3(BJ)": -85.7, "ωB97M-V in C-PCM": -150.5}, "energy_without_thermal_terms_by_ωB97M-V_kJ_per_mol": -159.1, "note": "By ωB97M-V, with the thermal terms, it lies under a neighbouring minimum, and so is no barrier from that side.", "centre": "Y6", "centre's_charge": 1.39, "centre's_neighbours": [{"atoms": "Y6–O5", "group": "OH(Y), which leaves", "length_ang": 2.321, "bond_order": 0.39, "charge": -0.87, "hydrogen_bonds_accepted": 0}, {"atoms": "Y6–O7", "group": "OH₂", "length_ang": 2.462, "bond_order": 0.27, "charge": -0.71, "hydrogen_bonds_accepted": 0, "angle_from_the_leaving_atom": 85}, {"atoms": "Y6–F8", "group": "F", "length_ang": 2.147, "bond_order": 0.57, "charge": -0.67, "hydrogen_bonds_accepted": 0, "angle_from_the_leaving_atom": 165}, {"atoms": "Y6–F9", "group": "F", "length_ang": 2.199, "bond_order": 0.46, "charge": -0.63, "hydrogen_bonds_accepted": 1, "angle_from_the_leaving_atom": 85}, {"atoms": "Y6–O10", "group": "O(O)", "length_ang": 2.307, "bond_order": 0.35, "charge": -0.52, "hydrogen_bonds_accepted": 1, "angle_from_the_leaving_atom": 85}, {"atoms": "Y6–O11", "group": "O(O)", "length_ang": 2.262, "bond_order": 0.43, "charge": -0.56, "hydrogen_bonds_accepted": 2, "angle_from_the_leaving_atom": 99}, {"atoms": "Y6–O13", "group": "OH₂", "length_ang": 2.488, "bond_order": 0.26, "charge": -0.71, "hydrogen_bonds_accepted": 0, "angle_from_the_leaving_atom": 82}], "other_changing_bonds": [{"atoms": "O4–H18", "length_ang": 1.179, "bond_order": 0.45}, {"atoms": "O10–H18", "length_ang": 1.25, "bond_order": 0.38}], "other_imaginary_modes_counted_as_real_per_cm": ["92i", "34i"]}, {"point": "intermediate 3", "what": "an intermediate with the bond whole, and a new group other than water on the metal", "molecules": "Y₂H₁₄O₁₀F₂", "free_energy_at_25_C_kJ_per_mol": {"ωB97M-V": -97.8, "PBE0-D3(BJ)": -72.3, "r²SCAN-D4": -106.6, "LC-ωPBE-D3(BJ)": -82.8, "ωB97M-V in C-PCM": -147.1}, "energy_without_thermal_terms_by_ωB97M-V_kJ_per_mol": -160.2, "centre": "Y6", "centre's_charge": 1.37, "centre's_neighbours": [{"atoms": "Y6–O5", "group": "OH(Y), which leaves", "length_ang": 2.322, "bond_order": 0.39, "charge": -0.87, "hydrogen_bonds_accepted": 0}, {"atoms": "Y6–O7", "group": "OH₂", "length_ang": 2.464, "bond_order": 0.26, "charge": -0.71, "hydrogen_bonds_accepted": 0, "angle_from_the_leaving_atom": 86}, {"atoms": "Y6–F8", "group": "F", "length_ang": 2.149, "bond_order": 0.57, "charge": -0.67, "hydrogen_bonds_accepted": 0, "angle_from_the_leaving_atom": 162}, {"atoms": "Y6–F9", "group": "F", "length_ang": 2.212, "bond_order": 0.44, "charge": -0.64, "hydrogen_bonds_accepted": 1, "angle_from_the_leaving_atom": 85}, {"atoms": "Y6–O10", "group": "O(O)", "length_ang": 2.265, "bond_order": 0.41, "charge": -0.58, "hydrogen_bonds_accepted": 1, "angle_from_the_leaving_atom": 87}, {"atoms": "Y6–O11", "group": "O(O)", "length_ang": 2.264, "bond_order": 0.42, "charge": -0.57, "hydrogen_bonds_accepted": 1, "angle_from_the_leaving_atom": 101}, {"atoms": "Y6–O13", "group": "OH₂", "length_ang": 2.499, "bond_order": 0.25, "charge": -0.71, "hydrogen_bonds_accepted": 0, "angle_from_the_leaving_atom": 80}]}, {"point": "saddle 4", "what": "Between the two ends of its descents, Y6–O5 breaks.", "unstable_mode_per_cm": "97i", "that_mode_mostly_changes": ["O5–Y6"], "free_energy_at_25_C_kJ_per_mol": {"ωB97M-V": -54.0, "PBE0-D3(BJ)": -37.5, "r²SCAN-D4": -70.3, "LC-ωPBE-D3(BJ)": -41.7, "ωB97M-V in C-PCM": -90.8}, "energy_without_thermal_terms_by_ωB97M-V_kJ_per_mol": -128.2, "centre": "Y6", "centre's_charge": 1.45, "centre's_neighbours": [{"atoms": "Y6–O5", "group": "OH(Y), which leaves", "length_ang": 3.014, "bond_order": 0.11, "charge": -0.86, "hydrogen_bonds_accepted": 1}, {"atoms": "Y6–O7", "group": "OH₂", "length_ang": 2.433, "bond_order": 0.28, "charge": -0.75, "hydrogen_bonds_accepted": 0, "angle_from_the_leaving_atom": 55}, {"atoms": "Y6–F8", "group": "F", "length_ang": 2.108, "bond_order": 0.63, "charge": -0.64, "hydrogen_bonds_accepted": 0, "angle_from_the_leaving_atom": 140}, {"atoms": "Y6–F9", "group": "F", "length_ang": 2.186, "bond_order": 0.46, "charge": -0.64, "hydrogen_bonds_accepted": 1, "angle_from_the_leaving_atom": 69}, {"atoms": "Y6–O10", "group": "O(O)", "length_ang": 2.251, "bond_order": 0.42, "charge": -0.57, "hydrogen_bonds_accepted": 1, "angle_from_the_leaving_atom": 77}, {"atoms": "Y6–O11", "group": "O(O)", "length_ang": 2.231, "bond_order": 0.43, "charge": -0.59, "hydrogen_bonds_accepted": 1, "angle_from_the_leaving_atom": 99}, {"atoms": "Y6–O12", "group": "OH₂", "length_ang": 2.456, "bond_order": 0.28, "charge": -0.7, "hydrogen_bonds_accepted": 0, "angle_from_the_leaving_atom": 129}]}, {"point": "the products' complex", "molecules": "YH₇O₅F₂ + YH₇O₅", "free_energy_at_25_C_kJ_per_mol": {"ωB97M-V": -77.9, "PBE0-D3(BJ)": -62.9, "r²SCAN-D4": -88.4, "LC-ωPBE-D3(BJ)": -67.2, "ωB97M-V in C-PCM": -125.0}, "energy_without_thermal_terms_by_ωB97M-V_kJ_per_mol": -139.3, "centre": "Y6", "centre's_charge": 1.43, "centre's_neighbours": [{"atoms": "Y6–O5", "group": "OH(Y), which leaves", "length_ang": 4.088, "bond_order": 0, "charge": -0.9, "hydrogen_bonds_accepted": 1}, {"atoms": "Y6–O4", "group": "OH₂", "length_ang": 2.466, "bond_order": 0.27, "charge": -0.7, "hydrogen_bonds_accepted": 0}, {"atoms": "Y6–O7", "group": "OH₂", "length_ang": 2.386, "bond_order": 0.31, "charge": -0.76, "hydrogen_bonds_accepted": 0}, {"atoms": "Y6–F8", "group": "F", "length_ang": 2.167, "bond_order": 0.5, "charge": -0.61, "hydrogen_bonds_accepted": 1}, {"atoms": "Y6–F9", "group": "F", "length_ang": 2.124, "bond_order": 0.59, "charge": -0.65, "hydrogen_bonds_accepted": 0}, {"atoms": "Y6–O10", "group": "OH(O)", "length_ang": 2.367, "bond_order": 0.28, "charge": -0.45, "hydrogen_bonds_accepted": 0}, {"atoms": "Y6–O11", "group": "O(O)", "length_ang": 2.258, "bond_order": 0.43, "charge": -0.53, "hydrogen_bonds_accepted": 1}, {"atoms": "Y6–O13", "group": "OH₂", "length_ang": 2.44, "bond_order": 0.28, "charge": -0.71, "hydrogen_bonds_accepted": 0}]}], "barrier": {"at_25_C_kJ_per_mol": {"ωB97M-V": 43.8, "PBE0-D3(BJ)": 37.0, "r²SCAN-D4": 36.2, "LC-ωPBE-D3(BJ)": 41.1, "ωB97M-V in C-PCM": 58.4}, "range_over_the_methods_kJ_per_mol": 22.2, "that_range_as_percent_of_ωB97M-V's_barrier": 51, "by_ωB97M-V_it_runs": "from intermediate 3 to saddle 4", "its_parts_by_ωB97M-V_kJ_per_mol": {"energy_in_a_vacuum": 34.7, "the_continuum": -2.7, "zero_point_energy": 4.7, "thermal_enthalpy": -5.3, "minus_T_times_entropy": 12.5}, "the_same_rise_by_the_structures'_B3LYP-D4_kJ_per_mol": 39.1}, "rates": [{"celsius": 25, "barrier_by_ωB97M-V_kJ_per_mol": 43.8, "log10_of_the_rate_per_second_with_1_mol_per_L_of_etchant": {"ωB97M-V": 5.1, "PBE0-D3(BJ)": 6.3, "r²SCAN-D4": 6.4, "LC-ωPBE-D3(BJ)": 5.6, "ωB97M-V in C-PCM": 2.6}}, {"celsius": 80, "barrier_by_ωB97M-V_kJ_per_mol": 45.9, "log10_of_the_rate_per_second_with_1_mol_per_L_of_etchant": {"ωB97M-V": 6.1, "PBE0-D3(BJ)": 7.2, "r²SCAN-D4": 7.2, "LC-ωPBE-D3(BJ)": 6.5, "ωB97M-V in C-PCM": 4.0}}], "another_path": {"mechanism": "binding first: the metal takes a new group, beside its waters or in place of one, and the bond breaks afterwards", "points": ["the reactants' complex", "saddle 1", "intermediate 1", "saddle 2", "intermediate 2", {"point": "saddle 5", "what": "Between the two ends of its descents, H22 moves from O13 to O5 and H28 moves from O14 to O13.", "unstable_mode_per_cm": "848i", "that_mode_mostly_changes": ["O13–H28", "O14–H28"], "free_energy_at_25_C_kJ_per_mol": {"ωB97M-V": -48.6, "PBE0-D3(BJ)": -41.3, "r²SCAN-D4": -66.7, "LC-ωPBE-D3(BJ)": -43.6, "ωB97M-V in C-PCM": -90.0}, "energy_without_thermal_terms_by_ωB97M-V_kJ_per_mol": -112.5, "centre": "Y6", "centre's_charge": 1.54, "centre's_neighbours": [{"atoms": "Y6–O5", "group": "OH₂(Y), which leaves", "length_ang": 2.495, "bond_order": 0.23, "charge": -0.69, "hydrogen_bonds_accepted": 0}, {"atoms": "Y6–O7", "group": "OH₂", "length_ang": 2.374, "bond_order": 0.32, "charge": -0.74, "hydrogen_bonds_accepted": 0, "angle_from_the_leaving_atom": 78}, {"atoms": "Y6–F8", "group": "F", "length_ang": 2.115, "bond_order": 0.6, "charge": -0.65, "hydrogen_bonds_accepted": 0, "angle_from_the_leaving_atom": 83}, {"atoms": "Y6–F9", "group": "F", "length_ang": 2.108, "bond_order": 0.62, "charge": -0.64, "hydrogen_bonds_accepted": 0, "angle_from_the_leaving_atom": 167}, {"atoms": "Y6–O10", "group": "OH(O)", "length_ang": 2.368, "bond_order": 0.27, "charge": -0.46, "hydrogen_bonds_accepted": 0, "angle_from_the_leaving_atom": 92}, {"atoms": "Y6–O11", "group": "O(O)", "length_ang": 2.232, "bond_order": 0.45, "charge": -0.55, "hydrogen_bonds_accepted": 1, "angle_from_the_leaving_atom": 88}], "other_changing_bonds": [{"atoms": "O5–H22", "length_ang": 1.024, "bond_order": 0.65}, {"atoms": "O13–H22", "length_ang": 1.571, "bond_order": 0.17}, {"atoms": "O13–H28", "length_ang": 1.223, "bond_order": 0.42}, {"atoms": "O14–H28", "length_ang": 1.2, "bond_order": 0.43}]}, {"point": "intermediate 4", "what": "an intermediate with the bond whole, and a new group other than water on the metal", "molecules": "Y₂H₁₄O₁₀F₂", "free_energy_at_25_C_kJ_per_mol": {"ωB97M-V": -70.3, "PBE0-D3(BJ)": -48.6, "r²SCAN-D4": -77.9, "LC-ωPBE-D3(BJ)": -57.1, "ωB97M-V in C-PCM": -107.4}, "energy_without_thermal_terms_by_ωB97M-V_kJ_per_mol": -137.6, "centre": "Y6", "centre's_charge": 1.44, "centre's_neighbours": [{"atoms": "Y6–O5", "group": "OH₂(Y), which leaves", "length_ang": 2.549, "bond_order": 0.2, "charge": -0.65, "hydrogen_bonds_accepted": 0}, {"atoms": "Y6–O7", "group": "OH₂", "length_ang": 2.4, "bond_order": 0.3, "charge": -0.76, "hydrogen_bonds_accepted": 0, "angle_from_the_leaving_atom": 77}, {"atoms": "Y6–F8", "group": "F", "length_ang": 2.113, "bond_order": 0.62, "charge": -0.64, "hydrogen_bonds_accepted": 0, "angle_from_the_leaving_atom": 169}, {"atoms": "Y6–F9", "group": "F", "length_ang": 2.134, "bond_order": 0.57, "charge": -0.67, "hydrogen_bonds_accepted": 0, "angle_from_the_leaving_atom": 85}, {"atoms": "Y6–O10", "group": "O(O)", "length_ang": 2.26, "bond_order": 0.42, "charge": -0.55, "hydrogen_bonds_accepted": 1, "angle_from_the_leaving_atom": 84}, {"atoms": "Y6–O11", "group": "OH(O)", "length_ang": 2.38, "bond_order": 0.28, "charge": -0.45, "hydrogen_bonds_accepted": 0, "angle_from_the_leaving_atom": 97}, {"atoms": "Y6–O13", "group": "OH₂", "length_ang": 2.458, "bond_order": 0.27, "charge": -0.7, "hydrogen_bonds_accepted": 0, "angle_from_the_leaving_atom": 78}], "imaginary_modes_counted_as_real_per_cm": ["27i"]}, {"point": "saddle 6", "what": "Between the two ends of its descents, Y6–O11 goes from 2.40 to 2.33 Å and Y6–O5 breaks.", "unstable_mode_per_cm": "71i", "that_mode_mostly_changes": ["O5–Y6"], "free_energy_at_25_C_kJ_per_mol": {"ωB97M-V": -57.0, "PBE0-D3(BJ)": -37.2, "r²SCAN-D4": -67.7, "LC-ωPBE-D3(BJ)": -44.3, "ωB97M-V in C-PCM": -101.2}, "energy_without_thermal_terms_by_ωB97M-V_kJ_per_mol": -125.5, "centre": "Y6", "centre's_charge": 1.48, "centre's_neighbours": [{"atoms": "Y6–O5", "group": "OH₂(Y), which leaves", "length_ang": 2.837, "bond_order": 0.11, "charge": -0.67, "hydrogen_bonds_accepted": 0}, {"atoms": "Y6–O7", "group": "OH₂", "length_ang": 2.368, "bond_order": 0.34, "charge": -0.74, "hydrogen_bonds_accepted": 0, "angle_from_the_leaving_atom": 84}, {"atoms": "Y6–F8", "group": "F", "length_ang": 2.095, "bond_order": 0.65, "charge": -0.63, "hydrogen_bonds_accepted": 0, "angle_from_the_leaving_atom": 167}, {"atoms": "Y6–F9", "group": "F", "length_ang": 2.182, "bond_order": 0.47, "charge": -0.66, "hydrogen_bonds_accepted": 1, "angle_from_the_leaving_atom": 60}, {"atoms": "Y6–O10", "group": "O(O)", "length_ang": 2.247, "bond_order": 0.42, "charge": -0.56, "hydrogen_bonds_accepted": 1, "angle_from_the_leaving_atom": 80}, {"atoms": "Y6–O11", "group": "OH(O)", "length_ang": 2.358, "bond_order": 0.29, "charge": -0.45, "hydrogen_bonds_accepted": 0, "angle_from_the_leaving_atom": 97}, {"atoms": "Y6–O13", "group": "OH₂", "length_ang": 2.417, "bond_order": 0.3, "charge": -0.7, "hydrogen_bonds_accepted": 0, "angle_from_the_leaving_atom": 80}]}, "the products' complex"], "barrier_at_25_C_kJ_per_mol": {"ωB97M-V": 49.3, "PBE0-D3(BJ)": 37.3, "r²SCAN-D4": 39.8, "LC-ωPBE-D3(BJ)": 39.3, "ωB97M-V in C-PCM": 59.2}}, "a_third_path": {"mechanism": "binding first: the metal takes a new group, beside its waters or in place of one, and the bond breaks afterwards", "points": ["the reactants' complex", "saddle 1", "intermediate 1", "saddle 2", "intermediate 2", {"point": "saddle 7", "what": "Between the two ends of its descents, Y6–O10 goes from 2.45 to 2.25 Å, H23 moves from O13 to O5 and H26 moves from O10 to O13.", "unstable_mode_per_cm": "813i", "that_mode_mostly_changes": ["O13–H26", "O10–H26"], "free_energy_at_25_C_kJ_per_mol": {"ωB97M-V": -46.8, "PBE0-D3(BJ)": -38.7, "r²SCAN-D4": -69.5, "LC-ωPBE-D3(BJ)": -40.9, "ωB97M-V in C-PCM": -62.0}, "energy_without_thermal_terms_by_ωB97M-V_kJ_per_mol": -117.1, "centre": "Y6", "centre's_charge": 1.53, "centre's_neighbours": [{"atoms": "Y6–O5", "group": "OH₂(Y), which leaves", "length_ang": 2.448, "bond_order": 0.26, "charge": -0.7, "hydrogen_bonds_accepted": 0}, {"atoms": "Y6–O7", "group": "OH₂", "length_ang": 2.389, "bond_order": 0.32, "charge": -0.75, "hydrogen_bonds_accepted": 0, "angle_from_the_leaving_atom": 72}, {"atoms": "Y6–F8", "group": "F", "length_ang": 2.158, "bond_order": 0.49, "charge": -0.62, "hydrogen_bonds_accepted": 1, "angle_from_the_leaving_atom": 114}, {"atoms": "Y6–F9", "group": "F", "length_ang": 2.104, "bond_order": 0.64, "charge": -0.63, "hydrogen_bonds_accepted": 0, "angle_from_the_leaving_atom": 139}, {"atoms": "Y6–O10", "group": "OH(O)", "length_ang": 2.331, "bond_order": 0.34, "charge": -0.51, "hydrogen_bonds_accepted": 0, "angle_from_the_leaving_atom": 78}, {"atoms": "Y6–O11", "group": "O(O)", "length_ang": 2.241, "bond_order": 0.43, "charge": -0.57, "hydrogen_bonds_accepted": 1, "angle_from_the_leaving_atom": 84}], "other_changing_bonds": [{"atoms": "O5–H23", "length_ang": 1.076, "bond_order": 0.56}, {"atoms": "O10–H26", "length_ang": 1.189, "bond_order": 0.44}, {"atoms": "O13–H23", "length_ang": 1.406, "bond_order": 0.27}, {"atoms": "O13–H26", "length_ang": 1.238, "bond_order": 0.41}]}, {"point": "intermediate 5", "what": "an intermediate with the bond whole, and a new group other than water on the metal", "molecules": "Y₂H₁₂O₉F₂ + H₂O", "free_energy_at_25_C_kJ_per_mol": {"ωB97M-V": -58.2, "PBE0-D3(BJ)": -46.5, "r²SCAN-D4": -74.0, "LC-ωPBE-D3(BJ)": -49.1, "ωB97M-V in C-PCM": -84.1}, "energy_without_thermal_terms_by_ωB97M-V_kJ_per_mol": -130.3, "centre": "Y6", "centre's_charge": 1.51, "centre's_neighbours": [{"atoms": "Y6–O5", "group": "OH₂(Y), which leaves", "length_ang": 2.531, "bond_order": 0.21, "charge": -0.66, "hydrogen_bonds_accepted": 0}, {"atoms": "Y6–O7", "group": "OH₂", "length_ang": 2.362, "bond_order": 0.33, "charge": -0.75, "hydrogen_bonds_accepted": 0, "angle_from_the_leaving_atom": 73}, {"atoms": "Y6–F8", "group": "F", "length_ang": 2.115, "bond_order": 0.62, "charge": -0.64, "hydrogen_bonds_accepted": 0, "angle_from_the_leaving_atom": 156}, {"atoms": "Y6–F9", "group": "F", "length_ang": 2.18, "bond_order": 0.49, "charge": -0.64, "hydrogen_bonds_accepted": 1, "angle_from_the_leaving_atom": 83}, {"atoms": "Y6–O10", "group": "O(O)", "length_ang": 2.233, "bond_order": 0.44, "charge": -0.58, "hydrogen_bonds_accepted": 1, "angle_from_the_leaving_atom": 87}, {"atoms": "Y6–O11", "group": "O(O)", "length_ang": 2.23, "bond_order": 0.44, "charge": -0.58, "hydrogen_bonds_accepted": 1, "angle_from_the_leaving_atom": 102}]}, {"point": "saddle 8", "what": "Between the two ends of its descents, Y6–O11 goes from 2.25 to 2.36 Å and H21 moves from O3 to O11.", "unstable_mode_per_cm": "672i", "that_mode_mostly_changes": ["O3–H21", "O11–H21"], "free_energy_at_25_C_kJ_per_mol": {"ωB97M-V": -61.2, "PBE0-D3(BJ)": -50.7, "r²SCAN-D4": -79.6, "LC-ωPBE-D3(BJ)": -53.5, "ωB97M-V in C-PCM": -95.6}, "energy_without_thermal_terms_by_ωB97M-V_kJ_per_mol": -120.0, "note": "By ωB97M-V, with the thermal terms, it lies under a neighbouring minimum, and so is no barrier from that side.", "centre": "Y6", "centre's_charge": 1.49, "centre's_neighbours": [{"atoms": "Y6–O5", "group": "OH₂(Y), which leaves", "length_ang": 2.589, "bond_order": 0.18, "charge": -0.66, "hydrogen_bonds_accepted": 0}, {"atoms": "Y6–O7", "group": "OH", "length_ang": 2.241, "bond_order": 0.51, "charge": -0.9, "hydrogen_bonds_accepted": 1, "angle_from_the_leaving_atom": 74}, {"atoms": "Y6–F8", "group": "F", "length_ang": 2.116, "bond_order": 0.62, "charge": -0.64, "hydrogen_bonds_accepted": 0, "angle_from_the_leaving_atom": 165}, {"atoms": "Y6–F9", "group": "F", "length_ang": 2.179, "bond_order": 0.49, "charge": -0.64, "hydrogen_bonds_accepted": 1, "angle_from_the_leaving_atom": 81}, {"atoms": "Y6–O10", "group": "O(O)", "length_ang": 2.257, "bond_order": 0.41, "charge": -0.57, "hydrogen_bonds_accepted": 1, "angle_from_the_leaving_atom": 83}, {"atoms": "Y6–O11", "group": "OH(O)", "length_ang": 2.3, "bond_order": 0.34, "charge": -0.51, "hydrogen_bonds_accepted": 0, "angle_from_the_leaving_atom": 98}], "other_changing_bonds": [{"atoms": "O3–H21", "length_ang": 1.221, "bond_order": 0.41}, {"atoms": "O11–H21", "length_ang": 1.201, "bond_order": 0.43}]}, "intermediate 4", "saddle 6", "the products' complex"], "barrier_at_25_C_kJ_per_mol": {"ωB97M-V": 51.1, "PBE0-D3(BJ)": 37.3, "r²SCAN-D4": 38.8, "LC-ωPBE-D3(BJ)": 42.0, "ωB97M-V in C-PCM": 87.3}}, "other_minima": [{"point": "intermediate 6", "what": "an intermediate with the bond whole, and a new group other than water on the metal", "molecules": "Y₂H₁₂O₉F₂ + H₂O", "free_energy_at_25_C_kJ_per_mol": {"ωB97M-V": -91.7, "PBE0-D3(BJ)": -74.0, "r²SCAN-D4": -99.3, "LC-ωPBE-D3(BJ)": -80.8, "ωB97M-V in C-PCM": -142.8}, "energy_without_thermal_terms_by_ωB97M-V_kJ_per_mol": -155.7, "centre": "Y6", "centre's_charge": 1.5, "centre's_neighbours": [{"atoms": "Y6–O5", "group": "OH(Y), which leaves", "length_ang": 2.261, "bond_order": 0.45, "charge": -0.85, "hydrogen_bonds_accepted": 0}, {"atoms": "Y6–O7", "group": "OH₂", "length_ang": 2.435, "bond_order": 0.28, "charge": -0.71, "hydrogen_bonds_accepted": 0, "angle_from_the_leaving_atom": 79}, {"atoms": "Y6–F8", "group": "F", "length_ang": 2.124, "bond_order": 0.6, "charge": -0.65, "hydrogen_bonds_accepted": 0, "angle_from_the_leaving_atom": 146}, {"atoms": "Y6–F9", "group": "F", "length_ang": 2.173, "bond_order": 0.5, "charge": -0.62, "hydrogen_bonds_accepted": 1, "angle_from_the_leaving_atom": 89}, {"atoms": "Y6–O10", "group": "O(O)", "length_ang": 2.251, "bond_order": 0.41, "charge": -0.56, "hydrogen_bonds_accepted": 1, "angle_from_the_leaving_atom": 96}, {"atoms": "Y6–O11", "group": "OH(O)", "length_ang": 2.343, "bond_order": 0.3, "charge": -0.45, "hydrogen_bonds_accepted": 0, "angle_from_the_leaving_atom": 101}]}], "net_reaction": {"about": "That bond's reaction with the neutral reagent, between separate molecules in the continuum with no explicit water, each at 1 mol/L but for water, which is pure. The form of [OH][Y]([OH])(<-[OH2])[O][Y](<-[OH2])([F])[F] that is used has OH(Y) and OH(Y)(Y) in place of the named form's O(Y)(Y) and OH₂(Y), since none was found that is clearly lower by ωB97M-V. Against eight measured equilibria, ωB97M-V's net reactions are 28 kJ/mol (109%) too favourable for the four in which HF replaces a borate's OH, and 6 (47%) off on average for the rest.", "smiles": "OO + [OH][Y]([OH])(<-[OH2])[O][Y](<-[OH2])([F])[F] >> O[O][Y](<-[OH2])([F])[F] + [OH][Y]([OH])([OH])<-[OH2]", "free_energy_at_25_C_kJ_per_mol": {"ωB97M-V": 22.1, "PBE0-D3(BJ)": 29.8, "r²SCAN-D4": 21.4, "LC-ωPBE-D3(BJ)": 29.3, "CCSD(T)": 18.5, "ωB97M-V in C-PCM": 26.5}, "energy_without_thermal_terms_by_ωB97M-V_kJ_per_mol": 37.2}, "other_saddles_or_held_points": {"about": "These are the structures' own B3LYP-D4 energies, with no thermal terms, above the reactants' complex. None is on the paths above.", "list": [{"between": ["intermediate 6", "intermediate 3"], "is_a_saddle": true, "energy_kJ_per_mol": 1.7, "changing_bonds_ang": ["O–H 1.23", "O–H 1.20"]}, {"between": ["intermediate 5", "an intermediate with the bond whole, and a new group other than water on the metal"], "is_a_saddle": true, "energy_kJ_per_mol": 20.1, "changing_bonds_ang": ["O–H 1.25", "O–H 1.18"]}, {"between": ["the reactants' complex", "intermediate 2"], "is_a_saddle": true, "energy_kJ_per_mol": 24.8, "changing_bonds_ang": ["O–H 1.51", "Y–O 3.37", "O–H 1.03"]}, {"between": ["the products' complex", "intermediate 2"], "is_a_saddle": true, "energy_kJ_per_mol": 29.8, "changing_bonds_ang": ["O–Y 3.23"]}]}, "starts_in_the_search": 7846, "series": ["MF₂(H₂O)–OM(OH)₂(H₂O), in which what changes is the element M", "YF₂(H₂O)–OY(OH)₂(H₂O) with each etchant"], "structures_ang": {"the separate cluster": ["O -1.307 -0.184 2.841", "Y 0.202 -0.568 1.391", "O 1.516 -2.129 1.977", "O 1.244 1.373 0.673", "O -0.793 -1.107 -0.535", "Y -0.757 0.159 -2.373", "O 0.264 1.927 -1.601", "F -2.675 0.580 -3.107", "F 0.430 -0.724 -3.862", "H -1.448 -0.585 3.709", "H 1.535 -2.689 2.763", "H -1.217 -1.977 -0.599", "H 2.211 1.433 0.646", "H 0.887 1.665 -0.259", "H -0.092 2.825 -1.662"], "the reactants' complex": ["O -2.202 2.905 2.224", "Y -1.156 1.440 1.087", "O -2.369 1.726 -0.894", "O 0.715 1.996 0.074", "O -1.442 -0.743 0.601", "Y 0.374 -2.034 0.214", "O 2.008 -0.265 0.050", "F -0.479 -3.965 0.212", "F 0.815 -1.854 2.331", "O 0.335 1.704 -2.590", "O -0.837 0.834 -2.649", "O -0.041 -1.440 -2.010", "O 2.350 -3.183 -0.566", "O 0.042 0.546 2.951", "H -3.012 3.047 2.727", "H -2.663 2.618 -1.131", "H 1.581 0.655 0.072", "H 0.482 1.830 -1.610", "H -1.758 1.372 -1.688", "H 2.694 -0.257 0.733", "H 1.234 2.789 0.269", "H -0.380 0.564 3.823", "H 0.554 -1.754 -2.706", "H -0.369 -0.466 -2.293", "H 3.039 -2.705 -1.055", "H 2.302 -4.065 -0.967", "H -2.173 -0.906 -0.014", "H 0.358 -0.390 2.805"], "saddle 1": ["O -2.911 1.354 1.747", "Y -1.038 1.111 0.783", "O -1.531 1.069 -1.380", "O 1.184 1.571 -0.078", "O -0.887 -1.165 0.784", "Y 1.090 -2.047 0.130", "O 2.276 -0.614 -1.072", "F 2.060 -3.877 0.543", "F 1.790 -1.237 2.013", "O 0.700 -0.492 -3.130", "O -0.348 -0.997 -2.275", "O -0.306 -3.482 -1.255", "O -0.767 3.519 1.040", "O 0.386 0.820 2.725", "H -3.621 1.824 2.197", "H -0.846 -0.146 -1.949", "H 1.795 1.971 0.558", "H 1.677 0.786 -0.475", "H -2.448 1.100 -1.684", "H 3.241 -0.625 -1.129", "H 1.463 -0.475 -2.469", "H -0.069 0.637 3.561", "H -0.528 -2.851 -1.972", "H 0.074 -4.266 -1.680", "H -0.192 3.999 0.422", "H -1.559 4.070 1.145", "H -1.648 -1.582 0.355", "H 0.966 0.026 2.546"], "intermediate 1": ["O -2.865 2.270 1.009", "Y -0.574 1.600 0.612", "O -1.834 -0.484 0.193", "O -0.051 0.410 2.428", "O 1.339 0.831 -0.336", "Y 1.371 -1.300 -1.111", "O -0.568 -0.778 -2.136", "F 0.645 -3.335 -0.833", "F 2.584 -1.285 -2.839", "O 0.876 -1.620 1.343", "O -0.242 -2.542 1.457", "O 0.006 3.562 1.123", "O 3.519 -1.837 -0.078", "O -1.116 1.733 -1.747", "H -3.601 1.750 0.650", "H -1.530 -0.723 -0.730", "H 0.112 4.473 1.412", "H 0.549 0.784 3.087", "H -2.035 1.939 -1.975", "H -0.934 -1.306 -2.859", "H -1.513 -1.227 0.744", "H -0.083 -3.080 0.634", "H 4.238 -2.237 -0.592", "H 1.750 1.454 -0.953", "H 3.528 -2.284 0.783", "H 0.508 -0.752 1.858", "H -3.129 3.200 0.926", "H -0.949 0.785 -2.071"], "saddle 2": ["O -2.963 1.261 1.765", "Y -1.090 1.084 0.733", "O -1.561 0.740 -1.466", "O 1.029 1.888 -0.091", "O -0.951 -1.168 0.616", "Y 1.032 -1.959 -0.238", "O 2.267 -0.202 -0.948", "F 2.119 -3.434 -1.320", "F 1.791 -1.557 1.758", "O 0.824 -0.473 -3.099", "O -0.113 -1.077 -2.167", "O -1.345 3.489 0.474", "O -0.024 -4.020 0.535", "O 0.421 0.532 2.518", "H -3.520 2.012 2.006", "H -1.512 1.479 -2.088", "H 1.583 1.098 -0.436", "H 0.974 2.513 -0.829", "H -0.822 -0.184 -1.865", "H 3.231 -0.179 -0.876", "H 1.563 -0.235 -2.462", "H 0.993 -0.256 2.298", "H -0.824 3.989 -0.174", "H -2.231 3.886 0.466", "H 0.442 -4.870 0.556", "H -0.609 -4.016 1.308", "H -1.732 -1.570 0.208", "H 1.026 1.228 2.816"], "intermediate 2": ["O -2.607 -1.116 0.083", "Y -1.105 0.045 -1.439", "O -1.047 1.572 0.384", "O 0.536 1.308 -2.235", "O 0.466 -1.242 -0.388", "Y 1.993 -0.426 1.043", "O 3.746 0.428 2.530", "F 0.783 -0.867 2.773", "F 3.553 -1.770 0.513", "O 2.294 1.405 -0.423", "O 1.550 1.788 0.798", "O -0.990 -1.799 -2.986", "O -1.711 -0.169 2.455", "O -2.778 0.712 -2.580", "H -3.553 -0.936 -0.028", "H -1.364 1.128 1.202", "H -0.155 -2.282 -3.097", "H 1.576 1.413 -1.185", "H 3.777 1.385 2.689", "H 4.669 0.152 2.414", "H -0.064 1.741 0.542", "H -0.787 -0.469 2.669", "H -1.357 -1.693 -3.878", "H 0.335 -2.200 -0.378", "H -2.183 -0.088 3.296", "H 0.373 2.166 -2.650", "H -2.391 -0.872 1.019", "H -3.559 0.688 -3.142"], "saddle 3": ["O -0.738 -1.167 -2.223", "Y 0.214 0.946 -1.620", "O -2.079 1.372 -1.211", "O 0.229 2.511 0.071", "O 0.885 -0.394 0.073", "Y -0.736 -0.902 1.654", "O 1.042 -0.515 3.312", "F -1.851 -1.707 3.302", "F -1.720 -1.997 0.021", "O -0.928 1.386 1.885", "O -2.157 0.817 1.272", "O 2.617 1.157 -1.841", "O 0.490 -3.065 1.720", "O 0.241 1.656 -3.645", "H -1.412 -1.178 -2.918", "H -2.703 0.790 -1.671", "H 3.161 1.131 -1.038", "H -0.344 2.005 0.969", "H 1.657 -1.246 3.486", "H 1.606 0.257 3.148", "H -2.179 1.168 -0.199", "H 0.015 -3.831 1.361", "H 2.987 1.866 -2.390", "H 1.437 -1.153 -0.159", "H 0.835 -3.360 2.577", "H -0.192 3.367 -0.096", "H -1.167 -1.552 -1.402", "H 0.788 1.638 -4.439"], "intermediate 3": ["O -0.425 0.239 -2.605", "Y 1.253 0.941 -1.065", "O -0.352 2.600 -0.636", "O 1.608 1.543 1.189", "O 0.436 -0.912 -0.059", "Y -1.611 -0.633 1.001", "O -0.629 -1.876 2.887", "F -3.527 -1.051 1.879", "F -2.389 -0.303 -1.044", "O -0.654 1.040 2.190", "O -1.665 1.616 1.257", "O 3.291 -0.338 -0.867", "O -1.781 -3.042 0.356", "O 2.329 1.973 -2.594", "H -0.694 0.862 -3.297", "H -0.965 2.780 -1.364", "H 4.143 0.092 -1.045", "H 1.844 2.465 1.369", "H -0.979 -2.759 3.084", "H -0.613 -1.409 3.737", "H -0.937 2.229 0.165", "H -1.337 -3.298 -0.468", "H 3.427 -0.882 -0.075", "H 0.524 -1.746 -0.540", "H -2.678 -3.406 0.284", "H 0.679 1.374 1.655", "H -1.252 0.024 -2.073", "H 2.953 1.876 -3.322"], "saddle 4": ["O -0.351 -0.647 -2.198", "Y 1.249 0.691 -1.019", "O -0.656 1.878 -0.235", "O 1.811 1.487 1.112", "O 1.468 -1.289 -0.041", "Y -1.103 -1.304 1.532", "O 0.858 -2.656 2.027", "F -2.049 -2.360 3.092", "F -1.368 -2.234 -0.429", "O 0.097 0.321 2.523", "O -1.201 0.866 2.041", "O -3.354 -0.621 0.825", "O 0.692 2.086 -2.947", "O 3.229 0.876 -1.835", "H -1.049 -0.207 -2.706", "H -1.452 1.828 -0.784", "H -3.890 -0.118 1.458", "H 1.127 1.013 1.764", "H 1.314 -2.443 2.856", "H 1.349 -2.166 1.286", "H -0.922 1.516 0.700", "H 1.394 2.645 -3.314", "H -3.947 -1.299 0.464", "H 1.357 -2.013 -0.674", "H -0.098 2.648 -2.910", "H 2.698 1.249 1.420", "H -0.803 -1.288 -1.577", "H 3.599 1.542 -2.428"], "the products' complex": ["O 0.923 1.956 2.254", "Y 2.026 1.659 0.152", "O 2.037 0.342 -1.620", "O -1.435 -3.480 -0.578", "O 0.086 2.456 -0.559", "Y -1.355 -1.236 0.443", "O -0.196 -0.907 -1.617", "F 0.588 -1.883 1.152", "F -2.625 -2.233 1.823", "O -1.781 1.092 0.493", "O -1.199 0.596 1.755", "O 3.633 3.055 0.019", "O -3.254 -1.042 -1.077", "O 2.626 -0.340 1.303", "H 0.045 1.449 2.119", "H 0.711 -0.418 -1.642", "H 3.924 3.672 -0.663", "H -2.234 -4.016 -0.458", "H 1.859 -0.987 1.280", "H -0.714 -0.562 -2.359", "H 2.774 -0.267 -1.770", "H -0.056 2.495 -1.516", "H -1.020 1.657 0.049", "H -1.218 -3.544 -1.521", "H -3.800 -1.827 -1.243", "H -3.880 -0.315 -0.928", "H 0.677 2.868 2.472", "H 2.860 -0.238 2.239"], "saddle 5": ["O 0.010 -1.010 2.413", "Y -1.417 -0.798 0.517", "O -3.022 -2.009 1.120", "O -2.468 1.077 1.657", "O 0.232 1.087 0.166", "Y 2.700 0.732 0.075", "O 2.138 0.834 -2.229", "F 2.740 2.392 1.386", "F 4.757 0.699 -0.380", "O 2.444 -1.621 0.136", "O 2.434 -0.987 1.472", "O 0.051 -2.201 -0.368", "O -0.398 1.427 -2.297", "O -2.092 -0.122 -1.556", "H 0.973 -1.044 2.089", "H -3.786 -2.518 1.403", "H 1.442 -1.883 -0.063", "H -3.154 0.887 2.317", "H 1.166 1.046 -2.402", "H 2.376 0.093 -2.807", "H -2.996 0.193 -1.698", "H -0.031 1.409 -0.770", "H -0.023 -2.478 -1.291", "H 0.045 1.822 0.772", "H -0.729 2.267 -2.644", "H -1.956 1.819 2.017", "H -0.118 -1.788 2.977", "H -1.319 0.677 -2.010"], "intermediate 4": ["O -3.650 1.436 0.605", "Y -1.639 0.721 0.370", "O -2.123 -1.446 0.349", "O -0.652 0.034 2.457", "O 0.872 0.890 0.066", "Y 1.858 -1.427 -0.325", "O 0.339 -1.161 -2.164", "F 2.765 -3.207 -1.014", "F 3.513 -0.712 0.818", "O 0.838 -1.940 1.625", "O 0.068 -2.686 0.610", "O -1.063 2.937 1.217", "O 3.029 -0.064 -2.002", "O -1.262 0.817 -1.812", "H -3.978 2.336 0.730", "H -2.755 -1.788 0.997", "H -1.681 3.387 1.816", "H -0.082 0.673 2.910", "H -0.325 -0.380 -2.078", "H -0.202 -1.947 -2.330", "H -0.846 -2.184 0.531", "H 1.309 1.293 0.834", "H 3.995 0.011 -1.949", "H 1.094 1.462 -0.689", "H 2.829 -0.231 -2.936", "H -0.054 -0.749 2.205", "H -0.178 3.111 1.575", "H -2.018 0.815 -2.416"], "saddle 6": ["O -3.519 1.695 0.677", "Y -1.187 1.212 0.255", "O -1.905 -0.810 0.955", "O 0.141 0.717 2.212", "O 1.105 1.106 -0.498", "Y 1.574 -1.680 -0.757", "O -0.398 -1.617 -2.066", "F 2.280 -3.590 -1.248", "F 2.215 -0.308 -2.327", "O 1.174 -1.570 1.452", "O 0.057 -2.370 0.912", "O -1.018 3.351 0.547", "O 3.725 -0.980 0.094", "O -1.536 0.665 -1.860", "H -3.778 2.566 1.017", "H -2.637 -1.221 0.474", "H -1.533 4.009 1.031", "H 0.860 1.336 2.412", "H -1.073 -2.269 -1.825", "H -0.875 -0.698 -2.035", "H -0.786 -1.726 0.942", "H 1.813 1.433 0.080", "H 4.081 -1.415 0.885", "H 1.519 0.927 -1.377", "H 4.472 -0.894 -0.519", "H 0.585 -0.168 1.994", "H -4.054 1.047 1.163", "H -1.301 1.251 -2.592"], "saddle 7": ["O -0.421 1.458 1.419", "Y 1.328 0.908 -0.108", "O 2.191 -0.717 -1.323", "O 0.300 2.517 -1.568", "O -0.637 -0.238 -1.048", "Y -1.121 -2.158 0.392", "O 0.643 -2.762 -1.101", "F 0.344 -2.489 1.942", "F -2.157 -3.987 0.301", "O -3.012 -0.836 0.724", "O -1.975 -0.599 1.757", "O 2.871 2.299 0.199", "O -2.774 0.985 -0.851", "O 1.887 -0.422 1.784", "H -1.096 0.699 1.527", "H 1.329 -2.002 -1.209", "H 3.519 3.008 0.156", "H -0.664 2.476 -1.678", "H 1.330 -1.243 1.904", "H 1.144 -3.560 -0.879", "H 3.141 -0.897 -1.298", "H -0.473 -0.497 -1.968", "H -1.520 0.376 -1.040", "H 0.521 3.458 -1.476", "H -2.664 1.829 -0.390", "H -2.962 0.108 0.001", "H -0.938 2.247 1.194", "H 1.867 0.038 2.637"], "intermediate 5": ["O -3.477 1.180 0.960", "Y -1.232 0.945 0.178", "O -1.926 -1.329 0.452", "O -0.075 0.164 2.083", "O 1.091 0.735 -0.569", "Y 1.704 -1.711 -0.792", "O 0.204 -1.227 -2.552", "F 2.449 -3.434 -1.766", "F 3.694 -0.990 -0.272", "O 1.172 -1.928 1.366", "O 0.206 -2.704 0.528", "O -1.090 3.042 0.365", "O 3.169 1.279 0.952", "O -1.570 0.526 -1.964", "H -3.775 1.988 1.406", "H -2.478 -1.683 -0.260", "H -1.309 3.955 0.578", "H 0.575 0.780 2.452", "H -0.537 -0.530 -2.371", "H -0.208 -1.964 -3.026", "H -1.076 -1.928 0.486", "H 1.795 1.091 0.055", "H 3.520 0.416 0.608", "H 1.220 1.196 -1.415", "H 3.001 1.133 1.895", "H 0.454 -0.701 1.831", "H -3.940 0.444 1.391", "H -1.562 1.255 -2.600"], "saddle 8": ["O -3.458 1.224 1.094", "Y -1.210 0.915 0.368", "O -1.927 -1.260 0.552", "O -0.018 0.124 2.225", "O 1.055 0.681 -0.471", "Y 1.558 -1.822 -0.898", "O 0.194 -1.157 -2.547", "F 2.169 -3.666 -1.736", "F 3.592 -1.135 -0.527", "O 1.048 -2.004 1.293", "O -0.001 -2.728 0.529", "O -1.085 3.022 0.534", "O 3.253 1.017 0.941", "O -1.525 0.553 -1.907", "H -3.803 2.055 1.453", "H -2.579 -1.600 -0.078", "H -1.423 3.898 0.748", "H 0.691 0.696 2.558", "H -0.829 -0.168 -2.247", "H -0.101 -1.794 -3.212", "H -0.973 -2.021 0.545", "H 1.817 0.975 0.113", "H 3.830 1.747 0.671", "H 1.170 1.147 -1.316", "H 3.568 0.224 0.433", "H 0.438 -0.751 1.910", "H -3.997 0.511 1.472", "H -1.456 1.315 -2.501"], "intermediate 6": ["O -0.517 -0.272 -2.751", "Y 0.513 0.995 -1.030", "O -1.491 1.673 -0.325", "O 1.163 1.958 1.046", "O 0.501 -0.986 0.103", "Y -0.750 -1.226 1.971", "O 1.487 -1.643 2.836", "F -1.222 -2.488 3.613", "F -2.364 -2.019 0.752", "O -0.566 0.904 2.676", "O -1.882 0.826 2.006", "O 2.803 0.225 -1.394", "O -2.594 -1.644 -1.820", "O 1.113 2.570 -2.373", "H -0.809 0.200 -3.546", "H -2.271 1.465 -0.857", "H 3.237 -0.365 -0.757", "H 0.489 1.619 1.729", "H 1.621 -1.687 3.797", "H 2.199 -1.075 2.499", "H -1.732 1.229 1.037", "H -2.507 -1.808 -0.842", "H 3.489 0.844 -1.692", "H 1.107 -1.690 -0.164", "H -2.709 -2.519 -2.220", "H 1.152 2.925 1.105", "H -1.301 -0.815 -2.440", "H 1.843 2.803 -2.957"]}, "run_times": ["search by a learned potential (OrbMol-v2) plus a model of solvation (28 atoms): 700 s on 32 vCPUs (Intel Xeon).", "convergence of saddles, with the descents to their ends, by B3LYP-D4 in C-PCM water, in PySCF, 25 runs (28 atoms): 457 to 4,325 s each on 16 vCPUs (AMD EPYC, Intel Xeon).", "relaxation of the lowest candidates by B3LYP-D4 in C-PCM water, in PySCF, 19 runs (28 atoms): 109 to 1,017 s each on 16 vCPUs (AMD EPYC, Intel Xeon).", "search by a learned potential (OrbMol-v2) plus a model of solvation, 7 runs (13 to 28 atoms): 51 to 3,249 s each on 16 vCPUs (AMD EPYC, Intel Xeon).", "vibrations by B3LYP-D4 in C-PCM water, in PySCF, 23 runs (28 atoms): 779 to 1,543 s each on 32 vCPUs (AMD EPYC, Intel Xeon).", "def2-TZVPD single points in PySCF, in four functionals in SMD water, and in ωB97M-V also in C-PCM and a vacuum, 32 runs (28 atoms): 751 to 1,673 s each on 8 vCPUs (AMD EPYC, Intel Xeon).", "relaxation of the lowest candidates by B3LYP-D4 in C-PCM water, in PySCF (15 atoms): 813 s on 8 vCPUs (AMD EPYC).", "vibrations by B3LYP-D4 in C-PCM water, in PySCF (15 atoms): 398 s on 16 vCPUs (AMD EPYC).", "relaxation of the lowest candidates by B3LYP-D4 in C-PCM water, in PySCF, 4 runs (4 to 13 atoms): 19 to 371 s each on 4 vCPUs (AMD EPYC).", "vibrations by B3LYP-D4 in C-PCM water, in PySCF, 4 runs (4 to 13 atoms): 13 to 220 s each on 4 vCPUs (AMD EPYC, Intel Xeon).", "search by a learned potential (OrbMol-v2) plus a model of solvation, 3 runs (4 to 10 atoms): 60 to 288 s each on 4 vCPUs (AMD EPYC, Intel Xeon).", "def2-TZVPD single points in PySCF, in four functionals in SMD water, and in ωB97M-V also in C-PCM and a vacuum, 5 runs (4 to 15 atoms): 22 to 780 s each on 4 vCPUs (AMD EPYC, Intel Xeon)."]}